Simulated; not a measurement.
{"formula": "PtAuSb", "space_group": "C2/m", "property": "optical response and colour of a metal", "method": {"name": "r²SCAN", "program": "dft", "known_error": "In our tests on 21 metals, its reflectance near 633 nm missed the measured one by 4 percentage points in the median, but by 19 to 28 in copper, TiN and AuAl₂, and in an earlier test by 38 in VN."}, "notes": ["The spectrum is that of independent particles, without local fields or spin–orbit coupling. The free electrons' damping isn't calculated, but taken as 0.1 eV. The transitions between bands are smeared by 0.1 eV, and their lifetimes, which would smooth peaks and dips, are left out.", "A reflectance is a flat surface's at normal incidence, and the colour is that of its mirror reflection in daylight. They and ε are means over polarisations. The film is free-standing and has that mean ε, and the sunlight is AM1.5G. The sphere is far smaller than the wavelength, and a value for a range is a mean over photon energy.", "r²SCAN puts the filled d bands of Au too high, so any transitions from them begin too low, in a true metal by some tenths of an eV.", "The lowest plasmon is taken as the first energy at which ε₁ rises through zero with an ε₂ under 2, or under 5 if that zero is sharp. The strongest peak of energy loss can lie far higher. Over 8 eV ε₁ often grazes zero, so the plasmon can be many eV wide, and another zero could have counted. Its energy hasn't been tested against measurement."], "structure": {"cell": {"a": 11.326, "b": 3.86, "c": 5.809, "beta": 108.18}, "sites": [["Pt", "4i", 0.2412, 0, 0.3074], ["Au", "4i", 0.4432, 0, 0.734], ["Sb", "4i", 0.1333, 0, 0.828]], "relaxed_in": "r²SCAN", "starting_structure": "a calculated one from the Alexandria database"}, "values": {"unscreened_plasma_energy_of_free_electrons_eV": 5.49, "least_unscreened_plasma_energy_over_polarisations_eV": 4.64, "polarisation_of_plasmon_and_onset": "in the direction in which the crystal conducts best", "lowest_plasmon_eV": 11.81, "interband_onset_eV": null, "reflectance_percent": {"450 nm": 56, "550 nm": 65, "633 nm": 68, "650 nm": 69}, "permittivity_at_633_nm": {"ε1": -14, "ε2": 21}, "interband_ε2": {"0.5 eV": 90, "0.75 eV": 69, "1 eV": 48, "1.25 eV": 41, "1.5 eV": 33, "2 eV": 20, "3 eV": 12, "5 eV": 7.8}, "plasmonic_quality_−ε1/ε2_at_633_nm": 0.65, "colour_CIELAB": {"L*": 84, "a*": 0, "b*": 7, "C*": 7}, "sunlight_absorbed_by_an_opaque_piece_percent": 32, "daylight_through_a_10_nm_film_percent": 23, "width_of_hyperbolic_range_eV": 0.0, "absorption_of_a_small_sphere_in_water_um2_per_um3": {"400 to 700 nm": 16, "700 to 1350 nm": 3.5}, "mean_interband_ε2_from_800_to_2500_nm": 54}, "ground_state": {"method": "r²SCAN", "program": "dft", "energy_above_hull_meV_per_atom": 112, "magnetic_order": "none"}, "notes_on_the_results": {"notes": ["The free electrons' plasma energy is 5.49 eV (6.3 along b, 5.5 at 14° from a and 4.6 at 33° from c). The plasmon is given for light polarised in the direction in which the crystal conducts best. With the transitions between bands, the lowest plasmon lies at 11.81 eV, where that polarisation's ε₁ rises through zero and ε₂, with the free electrons' part, is 1.8.", "For light polarised in the direction in which the crystal conducts best, the ε₂ of the transitions between bands is already over 1 at 0.3 eV, the lowest energy that is looked at, so no onset is given. A clear window, in which it stays under 1 just above the plasmon, is looked for only where the plasmon lies under 5 eV.", "At 633 nm, by axis, ε is −19 + 24i at 7° from a, −16 + 20i along b and −5.8 + 20i nearly perpendicular to the ab plane. Depending on the polarisation, the reflectance runs from 60 to 73%, a contrast of 13 points.", "The absorption of a small sphere of it in water has no strong, clear peak between 0.5 and 5 eV, but rises to 68 μm² per μm³ by 5 eV. The sphere's plasmon needs ε₁ near −3.5 and a small ε₂.", "From 4.18 eV to 4.54 eV, ε₁ is negative for one polarisation and positive for another, and that is the widest of several such stretches. But to count as hyperbolic it has to be larger in size than ε₂ in both, and no such range is 0.05 eV wide. Within that stretch it comes nearest at 4.44 eV, where ε is −3.4 + 9.0i along b and 0.57 + 9.8i perpendicular to the ab plane."]}, "run_times": {"this_property": ["r²SCAN single point with independent-particle optics (6 atoms, 512 k-points, 256-point k-mesh for the optics, 99 bands, k·p interpolation between the k-points): 86 s on 4 vCPUs (AMD EPYC)."]}}